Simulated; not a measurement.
{"formula": "Sr3Rh2Sb3", "space_group": "Cmcm", "property": "optical response and colour of a metal", "method": {"name": "r²SCAN+rVV10", "program": "dft", "known_error": "In our tests on 21 metals, its reflectance near 633 nm missed the measured one by 4 percentage points in the median, but by 19 to 28 in copper, TiN and AuAl₂, and in an earlier test by 38 in VN."}, "notes": ["The spectrum is that of independent particles, without local fields or spin–orbit coupling. The free electrons' damping isn't calculated, but taken as 0.1 eV. The transitions between bands are smeared by 0.1 eV, and their lifetimes, which would smooth peaks and dips, are left out.", "A reflectance is a flat surface's at normal incidence, and the colour is that of its mirror reflection in daylight. They and ε are means over polarisations. The film is free-standing and has that mean ε, and the sunlight is AM1.5G. The sphere is far smaller than the wavelength, and a value for a range is a mean over photon energy.", "The lowest plasmon is taken as the first energy at which ε₁ rises through zero with an ε₂ under 2, or under 5 if that zero is sharp. The strongest peak of energy loss can lie far higher. Over 8 eV ε₁ often grazes zero, so the plasmon can be many eV wide, and another zero could have counted. Its energy hasn't been tested against measurement."], "values": {"unscreened_plasma_energy_of_free_electrons_eV": 2.89, "least_unscreened_plasma_energy_over_polarisations_eV": 2.03, "polarisation_of_plasmon_and_onset": "along a", "lowest_plasmon_eV": 13.14, "interband_onset_eV": null, "reflectance_percent": {"450 nm": 33, "550 nm": 34, "633 nm": 41, "650 nm": 42}, "permittivity_at_633_nm": {"ε1": 0.13, "ε2": 9.0}, "interband_ε2": {"0.5 eV": 35, "0.75 eV": 19, "1 eV": 15, "1.25 eV": 13, "1.5 eV": 16, "2 eV": 8.7, "3 eV": 7.4, "5 eV": 6.4}, "colour_CIELAB": {"L*": 66, "a*": 5, "b*": 3, "C*": 6}, "sunlight_absorbed_by_an_opaque_piece_percent": 54, "daylight_through_a_10_nm_film_percent": 48, "width_of_hyperbolic_range_eV": 0.0, "absorption_of_a_small_sphere_in_water_um2_per_um3": {"400 to 700 nm": 22, "700 to 1350 nm": 8.9}, "mean_interband_ε2_from_800_to_2500_nm": 18}, "structure": {"cell": {"a": 4.63, "b": 11.631, "c": 15.623}, "sites": [["Sr", "4c", 0, 0.1382, 0.25], ["Sr", "8f", 0, 0.4241, 0.1091], ["Rh", "8f", 0, 0.2886, 0.5987], ["Sb", "4c", 0, 0.8351, 0.25], ["Sb", "8f", 0, 0.1423, 0.0369]], "relaxed_in": "r²SCAN+rVV10", "starting_structure": "a calculated one from the Alexandria database"}, "ground_state": {"method": "r²SCAN+rVV10", "program": "dft", "energy_above_hull_meV_per_atom": 50, "magnetic_order": "none"}, "notes_on_the_results": {"notes": ["The free electrons' plasma energy is 2.89 eV (4.0 along a, 2.0 along b and 2.3 along c). The plasmon is given for light polarised along a, where the crystal conducts best. That polarisation's ε₁ first rises through zero at 2.18 eV, but with an ε₂ of 6.6 that is too damped to count as a plasmon. The lowest zero that is sharp, or has little loss, is the plasmon at 13.14 eV.", "For light polarised along a, the ε₂ of the transitions between bands is already over 1 at 0.3 eV, the lowest energy that is looked at, so no onset is given. A clear window, in which it stays under 1 just above the plasmon, is looked for only where the plasmon lies under 5 eV.", "At 633 nm, by axis, ε is −1.4 + 7.9i along a, 3.3 + 8.0i along b and −1.6 + 11i along c. Depending on the polarisation, it reflects 42% along a, 33% along b and 47% along c, a contrast of 14 points.", "The absorption of a small sphere of it in water has no strong, clear peak between 0.5 and 5 eV, but rises to 55 μm² per μm³ by 5 eV. The sphere's plasmon needs ε₁ near −3.5 and a small ε₂.", "From 0.75 eV to 1.63 eV, ε₁ is negative for one polarisation and positive for another, and that is the widest of several such stretches. But to count as hyperbolic it has to be larger in size than ε₂ in both, and no such range is 0.05 eV wide. Within that stretch it comes nearest at 1.13 eV, where ε is −9.9 + 16i along a, 1.4 + 15i along b and 6.7 + 11i along c."]}, "run_times": {"this_property": ["r²SCAN+rVV10 single point with independent-particle optics (16 atoms, 160 k-points, 40-point k-mesh for the optics, 278 bands, k·p interpolation between the k-points): 51 s on 16 vCPUs (AMD EPYC)."]}}